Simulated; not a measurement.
{"formula": "BaGdAuSe3", "space_group": "Cmcm", "property": "Mössbauer parameters", "of": {"nucleus": "155Gd"}, "method": {"name": "r²SCAN+rVV10", "program": "dft", "known_error": "In our tests its isomer shifts missed 17 measured ones by 0.02 mm/s on average, of a range of 0.7."}, "notes": ["The parameters are for atoms at rest. Velocities are for the γ ray of 86.5 keV. The coupling is eQVzz, for the ground level's tabulated quadrupole moment Q of +1270 mb (Stone, IAEA, INDC(NDS)-0833, 2021).", "The isomer shift is against a source in SmPd₃, from the density at the nucleus by a straight line that is fitted to the measured shifts of 17 sites. Thirteen of those sites are in closely related silicides, and none is in an oxide. In our tests on three metals, Vzz was 0.4 to 1.6 times the measured one.", "Spin–orbit coupling is left out, which can move the gradients at and beside Gd and Au. In our tests it moved some heavy elements' by next to nothing, and Bi's in Bi₂Se₃ by over half.", "The gradients are those of the magnetic state, whose order, uneven filling of the orbitals or slight distortion can give a site a gradient or an asymmetry that the structure's symmetry forbids.", "The remaining notes are on the crystal's structure and ground state.", "The gap in r²SCAN+rVV10 is typically 20 to 30% too narrow, by our tests.", "r²SCAN+rVV10 can choose the wrong magnetic order, or give one to a crystal that really has none."], "values": {"sites": {"Gd": {"isomer_shift_mm_per_s": 0.59, "quadrupole_coupling_mm_per_s": 2.32, "Vzz_1e21_V_per_m2": 5.27, "asymmetry": 0.49, "Vzz_axis": "at 59° to its shortest bond (to Se)"}}}, "structure": {"cell": {"a": 4.235, "b": 14.117, "c": 10.712}, "sites": [["Ba", "4c", 0, 0.2484, 0.25], ["Gd", "4a", 0, 0, 0], ["Au", "4c", 0, 0.5356, 0.25], ["Se", "4c", 0, 0.9208, 0.25], ["Se", "8f", 0, 0.3607, 0.5507]], "relaxed_in": "r²SCAN+rVV10", "starting_structure": "a measured one from the Crystallography Open Database"}, "ground_state": {"method": "r²SCAN+rVV10", "program": "dft", "energy_above_hull_meV_per_atom": 3, "magnetic_order": "antiferromagnetic"}, "notes_on_the_results": {"notes": ["No hyperfine field is given, since in our tests at Eu and Gd its contact part was 3 to 8 times the whole measured field."]}, "run_times": {"this_property": ["r²SCAN+rVV10 single point with electric field gradients (24 atoms, 72 k-points, spin-polarised): 2.0 min on 16 vCPUs (AMD EPYC)."]}}